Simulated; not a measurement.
{"formula": "GdCuO2", "space_group": "R-3m", "property": "electronic permittivity and Born charges", "method": {"name": "HSE06 perturbation theory, with the ions held, on the structure from r²SCAN, in its magnetic order and averaged over that order's domains", "program": "dft", "known_error": "In our tests of HSE06 on 15 magnetic insulators, beside four in which it gave no value or didn't finish, the electronic permittivity was typically 6% from the measured one, and no crystal's mean error was much over 10%, except in two compounds of Eu, whose values were 20 and 51% too high."}, "notes": ["The indices and the reflectance, at normal incidence, hold well below the gap and above the vibrations, and the polarisability is by Clausius and Mossotti's relation. A single permittivity is a mean over directions, and the single index and the reflectance follow from the mean electronic permittivity. The principal indices are listed lowest first, and the birefringence is their spread.", "Tensors have x along a and y in the plane of a and b, and a Born tensor is that of the atom at its site's listed position, with a row for each direction of the field.", "The structure's stability wasn't tested in HSE06.", "The remaining notes are on the crystal's structure and ground state.", "r²SCAN binds monovalent Cu in oxides too weakly against divalent Cu and the metal, by about 0.1 eV for each Cu atom in our test against measurement. So it makes Cu₂O unstable against CuO and Cu, though the real one is stable.", "The gap in r²SCAN is typically 20 to 30% too narrow, by our tests.", "r²SCAN can choose the wrong magnetic order, or give one to a crystal that really has none."], "values": {"electronic_permittivity": 4.16, "refractive_index": 2.04, "principal_refractive_indices": [1.946, 2.086, 2.086], "birefringence": 0.141, "reflectance_below_the_gap": 0.117, "electronic_polarisability_Å3_per_formula_unit": 7.84, "electronic_permittivity_tensor": [[4.35, 0, 0], [0, 4.35, 0], [0, 0, 3.79]], "born_charges_e": [{"site": "Gd", "mean": 3.96, "tensor": [[4.36, 0, 0], [0, 4.36, 0], [0, 0, 3.16]]}, {"site": "Cu", "mean": 0.42, "tensor": [[-0.04, 0, 0], [0, -0.04, 0], [0, 0, 1.34]]}, {"site": "O", "mean": -2.19, "tensor": [[-2.16, 0, 0], [0, -2.16, 0], [0, 0, -2.25]]}]}, "structure": {"cell": {"a": 3.612, "c": 16.998}, "sites": [["Gd", "3a", 0, 0, 0], ["Cu", "3b", 0, 0, 0.5], ["O", "6c", 0, 0, 0.3939]], "relaxed_in": "r²SCAN", "starting_structure": "a calculated one, made by putting other elements into a structure from the Materials Project or the Crystallography Open Database and relaxing it with the learned potential PET-OMat"}, "ground_state": {"method": "r²SCAN", "program": "dft", "energy_above_hull_meV_per_atom": 22, "magnetic_order": "antiferromagnetic"}, "notes_on_the_results": {"notes": ["The field's k-mesh was a little too coarse. So HSE06's response is corrected by half of the change that PBEsol shows from that mesh to a converged one, since HSE06's electronic permittivity changed by about that share in our tests. Uncorrected, the mean electronic permittivity is 4.12."]}, "run_times": {"this_property": ["HSE06 single point (8 atoms, 36 k-points, spin-polarised): 19 s on 16 vCPUs (AMD EPYC).", "HSE06 DFPT permittivity and Born charges with their ground state (8 atoms, 36 k-points, spin-polarised): 17 min on 16 vCPUs (AMD EPYC).", "PBEsol single point, 2 runs (8 atoms, spin-polarised): 8 s (80 k-points) and 20 s (300 k-points) on 4 vCPUs (AMD EPYC).", "PBEsol single point with band energies (8 atoms, 300 k-points, bands at 142 k-points, spin-polarised): 12 s on 16 vCPUs (AMD EPYC).", "PBEsol single point with band energies, 2 runs (8 atoms, 300 k-points, spin-polarised): 20 s (bands at 11 k-points) and 22 s (bands at 21 k-points) on 4 vCPUs (AMD EPYC).", "PBEsol DFPT permittivity and Born charges with their ground state (8 atoms, 36 k-points, spin-polarised): 1.8 min on 4 vCPUs (AMD EPYC).", "PBEsol DFPT permittivity and Born charges with their ground state (8 atoms, 120 k-points, 480-point k-mesh for the field's response in a reduced basis, 768-point k-mesh for the sum of the electric susceptibility, spin-polarised): 3.5 min on 16 vCPUs (AMD EPYC).", "Together these used 5.9 vCPU-hours."]}}